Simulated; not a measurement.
{"property": "hyperfine couplings of a paramagnetic defect, as ESR and ENDOR would see them", "host": "orthorhombic Si₂N₂O", "formula": "Si2N2O", "defect": "a vacancy of O next to a vacancy of O", "symbol": "v_O–v_O", "charge": 1, "spin_S": "1/2", "method": "Every coupling is calculated by DFT, and not measured, in the plane-wave PAW program VASP 6.6.1 (a patched build), with the tensors as in Szász, Hornos, Marsman and Gali (Phys. Rev. B 88, 075202). Each is under its method's name: the screened hybrid HSE06; DD-PBE0, an unscreened hybrid with a share of 1/ε∞ = 0.311 of exact exchange (with ε∞ from r²SCAN in our DFT code); the meta-GGA r²SCAN; or the GGA PBEsol. With less exact exchange a trapped carrier tends to spread further. The cell has 160 sites, on r²SCAN's lattice from our DFT code, with the Γ point alone, a cutoff of 400 eV and the PAW files N, O and Si_GW. The starting structure and the spin came from an earlier search over sites, shapes and spins, in r²SCAN and HSE06 in our DFT code. HSE06 relaxed it at that spin, aiming at forces under 0.05 eV/Å. Each method was then made self-consistent at that one structure and spin, from HSE06's orbitals. The contact term includes VASP's perturbative term for the core's polarisation at N and O, which VASP finds with a GGA's potential in every method. It leaves out the frozen core's polarisation at Si. The calculation is scalar-relativistic, with no spin–orbit coupling, and so has no g shift and no orbital term. It has no vibrations either. Nuclear spins, moments and abundances are from EasySpin's table, after Stone (IAEA INDC(NDS)-0658 and 0650).", "lab_check": "For nuclei other than transition-metal guests' own, the method passed its check against 73 measured couplings of 45 centres: HSE06's median error in a coupling's size was 7%, with 65 within 30%. DD-PBE0's was 7%, r²SCAN's 10% and PBEsol's 19%. HSE06's median error in 16 measured quadrupole couplings' sizes was 8%, and 58 of 71 centres had the point group of their source's model. Signs weren't checked, and many of the measured values were read from abstracts or from others' tables. Another 8 measured centres have no finished calculation.", "known_error": "In tests in HSE06 on a few centres, the largest coupling of the atom with the most spin changed by up to 7% in a cell twice as large (5 centres, in SiC, AlN, Si₃N₄ and HfO₂), by up to 3% with a higher cutoff and finer grids (9 centres), and by under 1% when relaxed further (10). In the first two of those tests, weaker couplings changed by up to 11% and 6%. All of those were at the Γ point. For five more centres in smaller cells of InGaZnO₄, In₂O₃ and ZnO, three of them at a mean-value point, the higher cutoff and finer grids changed none by over 4%. In narrower gaps the spin reaches further, and the errors are larger: for Se⁺ in Si, in PBEsol, 512 sites on a mesh changed the nearest Si's coupling by about 20%, and a weaker one by over a factor of two. Each PAW file was tested on a few small radicals or free ions, against all-electron X2C in PySCF in the same functional, with the coupling's operator by our own code. Each isotope below has VASP's error in a for the worst test with s-like spin, and for the worst with pure p or d spin, whose a comes from polarisation alone, where there was such a test. Those errors are percentages of the all-electron HSE06 value, and a positive one lies on the side away from zero. With p or d spin, much of r²SCAN's and PBEsol's difference from HSE06 in a is this error in the core's treatment, so b and the atoms' spins compare the functionals more fairly. The field gradients weren't tested in that way. Quadrupole couplings of B, Zn, Ga, Ge and In may be somewhat off. Searching 61 defects again, with three times the random moves, found a lower state at 7 of their 183 stable charges (4%).", "definitions": "Couplings are for H = S·A·I, with the state's whole spin S, and include the sign of the isotope's magnetic moment. The isotropic part a is the contact term. The axial part b is half of the dipolar principal value of largest size, so an axial tensor has a + 2b along its axis and a − b across it. At g = 2, 28.0 MHz splits a line by 1 mT. Vzz is the electric field gradient's principal value of largest size, and η is |Vxx − Vyy|/|Vzz|. In the methods other than HSE06, b and Vzz are from the principal values whose axes lie nearest to HSE06's. An atom's spin is the net spin, in electrons, of all the space that is nearer to it than to any other atom, so a vacancy's is shared among its neighbours. The parts by angular momentum are those within its PAW sphere, which misses much of a diffuse orbital and can take in some of a neighbour's. Places are in Å from the defect's middle. They and the axes are in the Cartesian frame of the primitive cell below. A small v is a vacancy.", "notes": ["In the search this charge was never the lowest, at any Fermi level in the gap, so it would be seen only out of equilibrium, as after light or irradiation."], "structure_in_HSE06": {"in_words": "A 2-fold site of O is empty. A 2-fold site of O is empty. The two empty sites are 3.36 Å apart. Of the host's other atoms, these have drawn together: Si–Si from 3.14 to 2.59 Å.", "atoms_as_element_x_y_z_spin": ["Si 1.30 0.83 -1.49 0.00", "Si -1.30 0.84 -1.50 0.00", "Si -1.60 -0.80 0.95 0.30", "Si 1.60 -0.80 0.95 0.30"]}, "spin_on_all_atoms_by_element": {"HSE06": {"N": 0.35, "O": 0.02, "Si": 0.63}, "DD-PBE0": {"N": 0.34, "O": 0.02, "Si": 0.63}, "r²SCAN": {"N": 0.36, "O": 0.03, "Si": 0.61}, "PBEsol": {"N": 0.38, "O": 0.03, "Si": 0.59}}, "isotopes": {"²⁹Si": {"I": "1/2", "γ/2π_MHz/T": -8.465, "natural_abundance_percent": 4.6832, "tests_on_radicals": {"with s-like spin": {"all_electron_a_in_HSE06_MHz": -416, "VASP's_error_percent": {"HSE06": 1, "r²SCAN": -5, "PBEsol": 2}}, "with pure p spin": {"all_electron_a_in_HSE06_MHz": -145, "VASP's_error_percent": {"HSE06": 3, "r²SCAN": -15, "PBEsol": 8}}, "VASP's_error_in_b_in_HSE06_percent": -1}}, "¹⁴N": {"I": "1", "γ/2π_MHz/T": 3.078, "Q_barn": 0.02044, "natural_abundance_percent": 99.632, "tests_on_radicals": {"with s-like spin": {"all_electron_a_in_HSE06_MHz": 127, "VASP's_error_percent": {"HSE06": 2, "r²SCAN": 13, "PBEsol": 5}}, "with pure p spin": {"all_electron_a_in_HSE06_MHz": 26.2, "VASP's_error_percent": {"HSE06": 6, "r²SCAN": 67, "PBEsol": 22}}, "VASP's_error_in_b_in_HSE06_percent": 3}}, "¹⁷O": {"I": "5/2", "γ/2π_MHz/T": -5.774, "Q_barn": -0.0256, "natural_abundance_percent": 0.038, "tests_on_radicals": {"with s-like spin": {"all_electron_a_in_HSE06_MHz": -275, "VASP's_error_percent": {"HSE06": 3, "r²SCAN": 15, "PBEsol": 6}}, "with pure p spin": {"all_electron_a_in_HSE06_MHz": -58.8, "VASP's_error_percent": {"HSE06": 5, "r²SCAN": 69, "PBEsol": 19}}, "VASP's_error_in_b_in_HSE06_percent": 2}}}, "about_the_shells": "No symmetry was imposed on the runs. The approximate point group has those of the crystal's operations that keep the nearby atoms within 0.07 Å (0.2 Å in a flexible network, if its bonds match), and the main spins and their couplings within 15%, in HSE06 or on a mesh if one was run. Spins and tensors are averaged over it, since the supercell and its k-point often have less symmetry than the defect. Where they split like nuclei by more than that, the group found is too low. A shell is the nuclei of one element that lie about as far from the defect's middle and whose principal values match within about 5% of the largest, by symmetry or by chance. Its values are their mean, and its place, neighbours and axis are those of one of them. Only the defect's own atoms, those with the most spin and the most strongly coupled are given, and none that lies nearly as close to the defect's image in the next cell. The values are for one frozen structure, whose spin can be gathered on fewer atoms than ESR finds. A real centre that hops or tunnels between like distortions shows their average, and one on another of the host's sites may differ.", "approximate_point_group": "Cs", "shells": [{"nucleus": "²⁹Si", "count": 2, "role": "the one with the most spin in HSE06", "place_Å": "1.60 -0.80 0.95", "neighbours": "3 N at 1.69 to 1.70 Å", "spin_on_each_atom": {"HSE06": 0.3, "DD-PBE0": 0.304, "r²SCAN": 0.293, "PBEsol": 0.279}, "spin_in_its_sphere_in_HSE06": {"s": 0.018, "p": 0.056, "d": 0.018}, "isotropic_a_MHz": {"HSE06": -153, "DD-PBE0": -149, "r²SCAN": -175, "PBEsol": -164}, "axial_b_MHz": {"HSE06": -21.9, "DD-PBE0": -22.1, "r²SCAN": -21.9, "PBEsol": -20.0}, "principal_values_in_HSE06_MHz": [-196, -131, -131], "axis_of_b_in_HSE06": "0.98 0.14 -0.14"}, {"nucleus": "¹⁴N", "count": 2, "place_Å": "1.89 0.68 1.73", "from_the_nearest_atom_with_the_most_spin_Å": 1.7, "neighbours": "3 Si at 1.70 to 1.75 Å", "spin_on_each_atom": {"HSE06": 0.056, "DD-PBE0": 0.055, "r²SCAN": 0.056, "PBEsol": 0.058}, "spin_in_its_sphere_in_HSE06": {"s": 0.006, "p": 0.035}, "isotropic_a_MHz": {"HSE06": 17.3, "DD-PBE0": 17.5, "r²SCAN": 18.8, "PBEsol": 16.4}, "core's_part_of_a_in_HSE06_MHz": -2.45, "axial_b_MHz": {"HSE06": 2.85, "DD-PBE0": 2.85, "r²SCAN": 2.98, "PBEsol": 2.81}, "principal_values_in_HSE06_MHz": [23.0, 14.5, 14.3], "axis_of_b_in_HSE06": "0.86 0.40 0.32", "quadrupole_coupling_eQVzz/h_MHz": {"HSE06": -2.21, "DD-PBE0": -2.23, "r²SCAN": -2.11, "PBEsol": -2.05}, "η_in_HSE06": 0.28}, {"nucleus": "¹⁴N", "count": 2, "place_Å": "1.82 -0.68 -0.72", "from_the_nearest_atom_with_the_most_spin_Å": 1.69, "neighbours": "3 Si at 1.69 to 1.78 Å", "spin_on_each_atom": {"HSE06": 0.059, "DD-PBE0": 0.059, "r²SCAN": 0.06, "PBEsol": 0.061}, "spin_in_its_sphere_in_HSE06": {"s": 0.005, "p": 0.039}, "isotropic_a_MHz": {"HSE06": 13.0, "DD-PBE0": 13.3, "r²SCAN": 14.3, "PBEsol": 11.4}, "core's_part_of_a_in_HSE06_MHz": -2.85, "axial_b_MHz": {"HSE06": 3.12, "DD-PBE0": 3.12, "r²SCAN": 3.24, "PBEsol": 3.04}, "principal_values_in_HSE06_MHz": [19.2, 9.97, 9.77], "axis_of_b_in_HSE06": "0.82 0.36 -0.45", "quadrupole_coupling_eQVzz/h_MHz": {"HSE06": -2.2, "DD-PBE0": -2.22, "r²SCAN": -2.1, "PBEsol": -2.02}, "η_in_HSE06": 0.13}, {"nucleus": "¹⁴N", "count": 2, "place_Å": "-2.37 -2.08 1.73", "from_the_nearest_atom_with_the_most_spin_Å": 1.69, "neighbours": "3 Si at 1.69 to 1.75 Å", "spin_on_each_atom": {"HSE06": 0.053, "DD-PBE0": 0.052, "r²SCAN": 0.055, "PBEsol": 0.055}, "spin_in_its_sphere_in_HSE06": {"s": 0.005, "p": 0.035}, "isotropic_a_MHz": {"HSE06": 11.9, "DD-PBE0": 12.1, "r²SCAN": 13.6, "PBEsol": 11.1}, "core's_part_of_a_in_HSE06_MHz": -2.54, "axial_b_MHz": {"HSE06": 2.78, "DD-PBE0": 2.78, "r²SCAN": 3.0, "PBEsol": 2.77}, "principal_values_in_HSE06_MHz": [17.5, 9.27, 9.06], "axis_of_b_in_HSE06": "0.99 0.11 -0.04", "quadrupole_coupling_eQVzz/h_MHz": {"HSE06": -1.93, "DD-PBE0": -1.95, "r²SCAN": -1.81, "PBEsol": -1.78}, "η_in_HSE06": 0.45}, {"nucleus": "²⁹Si", "count": 2, "place_Å": "2.80 1.94 0.93", "from_the_nearest_atom_with_the_most_spin_Å": 2.99, "neighbours": "1 O at 1.63 Å and 3 N at 1.72 to 1.75 Å", "spin_on_each_atom": {"HSE06": 0.005, "DD-PBE0": 0.004, "r²SCAN": 0.005, "PBEsol": 0.005}, "spin_in_its_sphere_in_HSE06": {"s": 0.001, "p": 0.002, "d": 0.001}, "isotropic_a_MHz": {"HSE06": -7.56, "DD-PBE0": -7.45, "r²SCAN": -8.07, "PBEsol": -7.85}, "axial_b_MHz": {"HSE06": -0.9, "DD-PBE0": -0.9, "r²SCAN": -0.93, "PBEsol": -0.87}, "principal_values_in_HSE06_MHz": [-9.36, -6.79, -6.53], "axis_of_b_in_HSE06": "0.21 0.72 -0.67"}, {"nucleus": "²⁹Si", "count": 2, "place_Å": "-2.84 -1.91 -1.48", "from_the_nearest_atom_with_the_most_spin_Å": 2.94, "neighbours": "1 O at 1.63 Å and 3 N at 1.71 to 1.76 Å", "spin_on_each_atom": {"HSE06": 0.004, "DD-PBE0": 0.004, "r²SCAN": 0.004, "PBEsol": 0.004}, "spin_in_its_sphere_in_HSE06": {"s": 0.001, "p": 0.001, "d": 0.001}, "isotropic_a_MHz": {"HSE06": -4.75, "DD-PBE0": -4.54, "r²SCAN": -4.89, "PBEsol": -5.57}, "axial_b_MHz": {"HSE06": -0.62, "DD-PBE0": -0.61, "r²SCAN": -0.63, "PBEsol": -0.6}, "principal_values_in_HSE06_MHz": [-5.99, -4.31, -3.96], "axis_of_b_in_HSE06": "0.15 0.94 0.29"}, {"nucleus": "¹⁷O", "count": 2, "place_Å": "4.41 -1.56 -1.20", "from_the_nearest_atom_with_the_most_spin_Å": 3.61, "neighbours": "2 Si at 1.63 to 1.64 Å", "spin_on_each_atom": {"HSE06": 0.002, "DD-PBE0": 0.002, "r²SCAN": 0.003, "PBEsol": 0.003}, "spin_in_its_sphere_in_HSE06": {"p": 0.001}, "isotropic_a_MHz": {"HSE06": -3.36, "DD-PBE0": -3.22, "r²SCAN": -3.85, "PBEsol": -4.12}, "core's_part_of_a_in_HSE06_MHz": 0.19, "axial_b_MHz": {"HSE06": -0.36, "DD-PBE0": -0.35, "r²SCAN": -0.41, "PBEsol": -0.47}, "principal_values_in_HSE06_MHz": [-4.08, -3.04, -2.95], "axis_of_b_in_HSE06": "0.69 -0.65 -0.32", "quadrupole_coupling_eQVzz/h_MHz": {"HSE06": -5.6, "DD-PBE0": -5.64, "r²SCAN": -5.35, "PBEsol": -5.28}, "η_in_HSE06": 0.11}, {"nucleus": "¹⁷O", "count": 2, "place_Å": "4.38 1.61 1.11", "from_the_nearest_atom_with_the_most_spin_Å": 3.68, "neighbours": "2 Si at 1.63 to 1.64 Å", "spin_on_each_atom": {"HSE06": 0.003, "DD-PBE0": 0.002, "r²SCAN": 0.003, "PBEsol": 0.004}, "spin_in_its_sphere_in_HSE06": {"p": 0.002}, "isotropic_a_MHz": {"HSE06": -3.13, "DD-PBE0": -3.06, "r²SCAN": -3.6, "PBEsol": -3.5}, "core's_part_of_a_in_HSE06_MHz": 0.25, "axial_b_MHz": {"HSE06": -0.43, "DD-PBE0": -0.41, "r²SCAN": -0.5, "PBEsol": -0.55}, "principal_values_in_HSE06_MHz": [-3.99, -2.74, -2.67], "axis_of_b_in_HSE06": "0.72 0.51 -0.48", "quadrupole_coupling_eQVzz/h_MHz": {"HSE06": -5.74, "DD-PBE0": -5.78, "r²SCAN": -5.49, "PBEsol": -5.42}, "η_in_HSE06": 0.06}], "agreement_between_methods": {"about": "Each is against HSE06. The overlap is 1 − Σ|s − s′|/Σ(|s| + |s′|) over all atoms, and is 1 where their spins are the same. The counts and the mean are over the shells above that have a principal value of 5 MHz or more in HSE06, and the mean is of the changes' sizes, in the principal value whose axis lies nearest to that of HSE06's largest.", "DD-PBE0": {"overlap_of_the_atoms'_spins": 0.99, "shells_with_the_same_sign_of_a": "6 of 6", "same_strongest_shell": true, "mean_change_in_the_largest_principal_value_percent": 2}, "r²SCAN": {"overlap_of_the_atoms'_spins": 0.98, "shells_with_the_same_sign_of_a": "6 of 6", "same_strongest_shell": true, "mean_change_in_the_largest_principal_value_percent": 8}, "PBEsol": {"overlap_of_the_atoms'_spins": 0.96, "shells_with_the_same_sign_of_a": "6 of 6", "same_strongest_shell": true, "mean_change_in_the_largest_principal_value_percent": 6}}, "host_crystal": {"space_group": "Cmc2_1", "primitive_cell_Å": ["0.0000 0.0000 4.8559", "4.4423 2.7505 0.0000", "-4.4423 2.7505 0.0000"], "supercell_matrix": [[-2, 2, 1], [-2, -2, -1], [0, -2, 1]], "nearest_image_Å": 13.5}, "run_times": ["a rough start in PBEsol or PBEsol+U, an HSE06 relaxation, and the couplings in HSE06 and then in the three other methods, in VASP (158 atoms): 4,169 s on 16 vCPUs (AMD EPYC)."]}